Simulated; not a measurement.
{"formula": "K2NaIrF6", "space_group": "Fm-3m", "property": "Mössbauer parameters", "of": {"nucleus": "193Ir"}, "method": {"name": "r²SCAN", "program": "dft", "known_error": "In our tests its isomer shifts missed 7 measured ones by 0.12 mm/s on average, of a range of 2.5, but none was in an alloy."}, "notes": ["The parameters are for atoms at rest. They are calculated with harder PAW data than usual. Velocities are for the γ ray of 73 keV.", "The isomer shift is against Ir metal, from the density at the nucleus by a straight line that is fitted to the measured shifts of 7 sites. So few sites make the known error itself unsure, and five of them are complex ions, which we calculated in salts of our own choice.", "The values leave out spin–orbit coupling.", "The remaining notes are on the crystal's structure and ground state.", "In our tests on compounds of Rh, Ir, Pd, Pt or Au with oxygen or a halogen, the gap in r²SCAN was typically 30 to 50% narrower than HSE06's, which may itself be too wide.", "With spin–orbit coupling a gap in r²SCAN is usually too narrow, so it needn't be nearer the real one than the gap without."], "structure": {"cell": {"a": 8.38}, "sites": [["K", "8c", 0.25, 0.25, 0.25], ["Na", "4a", 0, 0, 0], ["Ir", "4b", 0.5, 0.5, 0.5], ["F", "24e", 0.2605, 0, 0]], "relaxed_in": "r²SCAN", "starting_structure": "a calculated one from the Materials Project"}, "values": {"sites": {"Ir": {"isomer_shift_mm_per_s": -3.01, "quadrupole_splitting_mm_per_s": 0}}}, "ground_state": {"method": "r²SCAN", "program": "dft", "energy_above_hull_meV_per_atom": 0, "magnetic_order": "none"}, "notes_on_the_results": {"notes": ["By Löwdin's projections, Ir's d orbitals hold 7.17 electrons. These counts move charge from anions to cations, so they compare only between sites with like neighbours, and to about 0.03 electron."]}, "run_times": {"this_property": ["r²SCAN single point with electric field gradients (10 atoms, 7×7×7 k-mesh, 800 eV cutoff): 6 s on 4 vCPUs (AMD EPYC).", "r²SCAN single point (10 atoms, 7×7×7 k-mesh): 4 s on 4 vCPUs (AMD EPYC).", "Together these used 40 vCPU-seconds."]}}